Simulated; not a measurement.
{"formula": "V3O7", "space_group": "Pmmn", "property": "Bader charges", "method": {"name": "r²SCAN+U+rVV10 (U = 1 eV on V), with Bader's analysis of the density", "program": "our DFT code", "known_error": "In our tests on over 100 crystals, our DFT code's and VASP's mean charges of an element differed by 0.01 e in the median, and by about 0.3 e at most, in perchlorates, where our DFT code's match a calculation with all the electrons."}, "notes": ["Sites are numbered by element in the order of the structure's list, and are given only where an element's atoms differ by 0.05 e or more.", "A Bader charge is not an oxidation state: in a salt it's usually smaller, and in an alloy it also counts how the atoms share the space.", "Our own script averages the atoms' charges, and gives any maximum of the density on a bond between two like atoms of a non-metal or metalloid to those atoms.", "The remaining notes are on the crystal's structure and ground state.", "r²SCAN+U+rVV10 can choose the wrong magnetic order, or give one to a crystal that really has none.", "A U can give moments to a compound with one d electron that really has none, as it does the metal SrVO₃, and VO₂, whose ions really pair."], "caution": "The crystal's structure or ground state is in some doubt; see the notes after the results.", "structure": {"origin_choice": 2, "cell": {"a": 5.393, "b": 10.659, "c": 4.196}, "sites": [["V", "2a", 0.25, 0.25, 0.119], ["V", "4e", 0.25, 0.5234, 0.8878], ["O", "2a", 0.25, 0.25, 0.4976], ["O", "4e", 0.25, 0.5294, 0.5128], ["O", "8g", 0.0206, 0.1144, 0.9988]], "relaxed_in": "r²SCAN+U+rVV10 (U = 1 eV on V)", "starting_structure": "a calculated one from the Materials Project"}, "values": {"mean_charges_e": {"V": 2.26, "O": -0.97}, "charges_of_unlike_sites_e": {"V1": 2.15, "V2": 2.31, "O1": -0.83, "O2": -0.76, "O3": -1.11}, "mean_basin_volumes_Å3": {"V": 7.1, "O": 13.9}}, "ground_state": {"method": "r²SCAN+U+rVV10", "program": "our DFT code", "energy_above_hull_meV_per_atom": 43, "magnetic_order": "ferromagnetic", "kind_of_order_is_decided_in_this_method": false}, "notes_on_the_results": {"notes": ["The remaining notes are on the crystal's structure and ground state.", "The crystal's relaxation began in space group Pnma with 40 atoms in the primitive cell, and ended within 0.03 Å of the higher symmetry of space group Pmmn.", "Another structure of this formula, one from the Materials Project in space group C2/c, lies 36 meV per atom below the crystal.", "The magnetic order is undecided, since the lowest states are too close to rank with confidence."]}, "run_times": {"this_property": ["Our DFT code, r²SCAN+U+rVV10 single point with Bader charges (40 atoms, 90 k-points, spin-polarised): 58 s on 16 vCPUs (AMD EPYC)."]}}